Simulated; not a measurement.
{"formula": "C10H8FeN4O2", "space_group": "P-1", "property": "spin–orbit splittings at the band edges", "method": {"name": "r²SCAN with spin–orbit coupling", "program": "dft", "known_error": "In our tests on 11 semiconductors with no atom heavier than tellurium, r²SCAN's split-off energies were typically 5% under the measured ones (in Carrier and Wei, arXiv:cond-mat/0403409), while its gaps are usually too narrow, and its spin splittings have had only one test against measurement (Sakano et al., arXiv:1205.3005)."}, "notes": ["The bands, and so the gap, were made self-consistent with spin–orbit coupling, with no atom moved.", "The crystal has an inversion, which with time reversal keeps every level twofold, so no band's spins are split.", "Coordinates of k are in the reciprocal axes of the conventional cell."], "caution": "The crystal's structure or ground state is in some doubt; see the notes after the results.", "values": {"r²SCAN_gap_without_the_coupling_eV": 1.45, "r²SCAN_gap_with_the_coupling_eV": 1.45, "valence_top_at": "zone-boundary point k = (0.5, 0, 0.5)", "conduction_bottom_at": "zone-boundary point k = (0, 0.5, 0.5)", "valence_spin_splitting_meV": 0, "valence_spin_splitting_coefficient_α_eV_Å": 0, "conduction_spin_splitting_meV": 0, "conduction_spin_splitting_coefficient_α_eV_Å": 0}, "structure": {"cell": {"a": 7.347, "b": 8.756, "c": 8.924, "alpha": 78.34, "beta": 72.61, "gamma": 69.87}, "sites": [["Fe", "2i", 0.0328, 0.1914, 0.2065], ["C", "2i", 0.0739, 0.3183, 0.8677], ["C", "2i", 0.1632, 0.3146, 0.7077], ["C", "2i", 0.1987, 0.8408, 0.3185], ["C", "2i", 0.2589, 0.0485, 0.9228], ["C", "2i", 0.2911, 0.9146, 0.0482], ["C", "2i", 0.3093, 0.1725, 0.6552], ["C", "2i", 0.3247, 0.6826, 0.3031], ["C", "2i", 0.3577, 0.0379, 0.764], ["C", "2i", 0.4204, 0.7574, 0.0243], ["C", "2i", 0.438, 0.6405, 0.1535], ["O", "2i", 0.2111, 0.36, 0.326], ["O", "2i", 0.3746, 0.6999, 0.6469], ["N", "2i", 0.1214, 0.1888, 0.9742], ["N", "2i", 0.1466, 0.2828, 0.2707], ["N", "2i", 0.182, 0.9555, 0.1942], ["N", "2i", 0.2066, 0.7581, 0.7184], ["H", "2i", -0.0379, 0.4273, 0.9141], ["H", "2i", 0.1085, 0.8788, 0.4332], ["H", "2i", 0.1188, 0.4215, 0.6261], ["H", "2i", 0.335, 0.5943, 0.4066], ["H", "2i", 0.3843, 0.1692, 0.531], ["H", "2i", 0.4703, 0.9255, 0.7271], ["H", "2i", 0.5056, 0.7281, 0.9064], ["H", "2i", 0.4609, 0.4823, 0.8606]], "relaxed_in": "r²SCAN+rVV10", "starting_structure": "a measured one from the Crystallography Open Database"}, "ground_state": {"method": "r²SCAN+rVV10", "program": "dft", "energy_above_hull_meV_per_atom": 350, "magnetic_order": "none"}, "notes_on_the_results": {"notes": ["Without the coupling, neither edge is a threefold level that lies clear of the other bands, so no split-off energy is given.", "The remaining notes are on the crystal's structure and ground state.", "Its volume ends 7% smaller than in the measured structure from which it began. The calculation leaves out thermal and zero-point expansion.", "In our tests on crystals of molecules, so narrow a gap in r²SCAN+rVV10 was typically 40 to 50% narrower than HSE06's."]}, "run_times": {"this_property": ["r²SCAN single point, 2 runs (50 atoms): 9 s (3×3×3 k-mesh) and 13 s (80 k-points) on 16 vCPUs (AMD EPYC).", "r²SCAN single point with band energies, 2 runs (50 atoms, 3×3×3 k-mesh): 14 s (bands at 53 k-points) and 17 s (bands at 107 k-points) on 16 vCPUs (AMD EPYC).", "r²SCAN+SOC single point with band energies (50 atoms, 3×3×3 k-mesh, with a search for the band edges over many further k-points): 21 s on 16 vCPUs (AMD EPYC).", "Together these used 20 vCPU-minutes."]}}